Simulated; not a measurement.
{"formula": "Na3PS4", "space_group": "P-42_1c", "property": "a first look at the phonon spectrum and its stability", "method": {"name": "harmonic phonons in a learned potential, starting from the crystal as relaxed in r²SCAN", "program": "the learned potential PET-OMAD", "settings": {"potential": "PET-OMAD"}, "run_in": "PET-OMAD", "by_quantity": ["standard entropy: PET-OMAD, harmonic, on a structure that the potential relaxed and DFT didn't, at 298 K", "heat capacity: PET-OMAD, harmonic, at constant volume, on a structure that the potential relaxed and DFT didn't, at 298 K", "highest phonon at Γ without LO–TO splitting: PET-OMAD, harmonic, on a structure that the potential relaxed and DFT didn't"], "in_general": "The potential, and not DFT, relaxes the crystal. Force constants come from moving each atom in a supercell. A potential has no electric fields or spins, so the LO–TO splitting is missing. In PET-MAD, 14 of 217 non-magnetic crystals known at room temperature have imaginary modes, and nine in ten of the stable ones' entropies lie within 8% of measured ones (CRC Handbook; Robie and Hemingway, 1995). The potential gives the forces, and no DFT is run. Our own scripts relax the crystal, and find the force constants and frequencies at the calculated wavevectors. phonopy interpolates, and the scripts sum over its modes."}, "notes": ["Dispersion: every mode's frequency in cm⁻¹ along three lines from Γ, in the reciprocal axes of the conventional cell, up to the wave that doubles the primitive cell. A point with * is interpolated."], "structure": {"cell": {"a": 6.925, "c": 7.114}, "sites": [["Na", "2a", 0, 0, 0], ["Na", "4d", 0, 0.5, 0.0844], ["P", "2b", 0, 0, 0.5], ["S", "8e", 0.151, 0.1914, 0.3349]], "relaxed_in": "r²SCAN", "starting_structure": "a measured one from the Crystallography Open Database"}, "values": {"has_no_imaginary_phonon_by_a_learned_potential": true, "lowest_optical_phonon_at_Γ_(negative_if_imaginary)_by_a_learned_potential_in_cm⁻¹": 29, "highest_phonon_at_Γ_without_the_LO_shift_by_a_learned_potential_in_cm⁻¹": 544, "lowest_phonon_among_the_waves_that_double_the_cell_(negative_if_imaginary)_by_a_learned_potential_in_cm⁻¹": 27, "most_imaginary_phonon_(negative_or_0_if_there_is_none)_by_a_learned_potential_in_cm⁻¹": 0, "top_of_the_phonon_spectrum_by_a_learned_potential_in_cm⁻¹": 546, "mean_phonon_frequency_by_a_learned_potential_in_cm⁻¹": 211, "ratio_of_the_lowest_phonon_gap's_upper_edge_to_its_lower_(1_if_there_is_no_gap)_by_a_learned_potential": 1.07, "zero-point_energy_by_a_learned_potential_in_meV_per_atom": 39.2, "vibrational_entropy_at_298_K_by_a_learned_potential_in_J/(K·mol_of_atoms)": 31.5, "harmonic_heat_capacity_at_298_K_by_a_learned_potential_in_J/(K·mol_of_atoms)": 22.3}, "notes_on_the_results": {"notes": ["Harmonic phonons in the learned potential PET-OMAD, which learned PBEsol, from moving each atom in a supercell at least 19 Å across. The potential itself relaxed the crystal, to 20.85 Å³ per atom, and every value here is for that structure, which DFT didn't relax. The potential has no electric fields, so a polar insulator's LO–TO splitting is missing, and the top of its spectrum may be too low.", "Stability: no mode is imaginary at the wavevectors that were calculated, and the interpolation finds none between them, though it can miss a weak instability to a uniform strain.", "At Γ the optical modes are at 29 (×2), 68, 80 (×2), 92, 94 (×2), 94, 112 (×2), 117, 134 (×2), 146, 155 (×2), 156, 161 (×2), 172, 173, 178, 194 (×2), 199 (×2), 200, 203, 213, 216, 257, 258, 267 (×2), 269 (×2), 394, 397, 512 (×3), 542 and 544 (×2) cm⁻¹. The whole spectrum's top is 546 cm⁻¹.", "On the zone's boundary, where a wave doubles the cell, the lowest mode at each point is 27 cm⁻¹ at Z, 36 cm⁻¹ at X, 43 cm⁻¹ at M, 48 cm⁻¹ at R and 66 cm⁻¹ at A. The softest has 63% of its kinetic energy on Na and 33% on S, and moves the atoms mostly perpendicular to c. Na moves furthest.", "Branches, with each element's share of their kinetic energy: 34 from 0 to 237 cm⁻¹ (52% Na, 43% S); 6 from 254 to 272 cm⁻¹ (85% S, 10% P); 2 from 394 to 397 cm⁻¹ (100% S); 6 from 512 to 546 cm⁻¹ (64% P, 36% S). The widest gap between them spans 122 cm⁻¹. The lowest gap runs from 237 to 254 cm⁻¹, and the frequency of its upper edge is 1.07 times that of its lower edge.", "The mean frequency is 211 cm⁻¹. By element it is 138 for Na, 393 for P and 220 for S. At 298 K the root-mean-square displacement along one axis, averaged over all directions, is 0.193 Å for Na, 0.112 Å for P and 0.138 Å for S.", "The zero-point energy is 39.2 meV per atom, and the vibrational free energy, with it, is −11 meV per atom at 298 K, −138 at 600 K and −364 at 1000 K. At 298 K the entropy is 31.5 and the heat capacity at constant volume 22.3 J/(K·mol of atoms), which is 90% of 3R. These leave out anharmonicity, thermal expansion and any part of the electrons or spins.", "Along (ζ, 0, 0), ζ = 0: 0 (×3), 29 (×2), 68, 80 (×2), 92, 94 (×2), 94, 112 (×2), 117, 134 (×2), 146, 155 (×2), 156, 161 (×2), 172, 173, 178, 194 (×2), 199 (×2), 200, 203, 213, 216, 257, 258, 267 (×2), 269 (×2), 394, 397, 512 (×3), 542, 544 (×2); ζ = 1/4*: 28, 29, 31, 53, 54, 61, 78, 86, 89 (×2), 99, 105, 108, 114, 124, 131, 136, 138, 149, 155, 159, 159, 164, 173, 175, 177, 181, 185, 195, 198, 203, 205, 225, 229, 257, 258, 266, 267, 270, 271, 395, 396, 516, 517, 525, 537, 538, 546; ζ = 1/2: 36 (×2), 48 (×2), 78 (×2), 82 (×2), 87 (×2), 102 (×2), 120 (×2), 127 (×2), 134 (×2), 148 (×2), 157 (×2), 165 (×2), 175 (×2), 180 (×2), 196 (×2), 204 (×2), 236 (×2), 257 (×2), 265 (×2), 272 (×2), 396 (×2), 525 (×2), 526 (×2), 543 (×2).", "Along (ζ, ζ, 0), ζ = 0: as above; ζ = 1/4*: 27, 47, 49, 59, 62, 68, 78, 83, 85, 95, 97, 105, 115, 120, 121, 132, 132, 141, 146, 152, 157, 160, 165, 167, 172, 174, 178, 183, 188, 190, 213, 217, 229, 231, 257, 258, 264, 268, 269, 271, 395, 396, 517, 519, 533, 534, 535, 543; ζ = 1/2: 43 (×2), 68 (×2), 80 (×2), 87 (×2), 88 (×2), 94 (×2), 129 (×2), 130 (×2), 135 (×2), 144 (×2), 151 (×2), 162 (×2), 165 (×2), 179 (×2), 184 (×2), 224 (×2), 237 (×2), 258 (×2), 258 (×2), 271 (×2), 397 (×2), 522 (×2), 526 (×2), 539 (×2).", "Along (0, 0, ζ), ζ = 0: as above; ζ = 1/4*: 16 (×2), 39 (×2), 46, 71 (×2), 83, 91, 94 (×2), 111, 114 (×2), 120, 133 (×2), 150, 150, 155 (×2), 163 (×2), 164, 165, 171, 195 (×2), 198 (×2), 210, 211, 215, 216, 259, 260, 266 (×2), 270 (×2), 394, 396, 516 (×2), 524, 538 (×2), 544; ζ = 1/2: 27 (×2), 38 (×2), 73 (×2), 81 (×2), 86 (×2), 110 (×2), 121 (×2), 128 (×2), 133 (×2), 153 (×2), 155 (×2), 162 (×2), 164 (×2), 195 (×2), 198 (×2), 213 (×2), 220 (×2), 261 (×2), 265 (×2), 270 (×2), 395 (×2), 523 (×2), 529 (×2), 541 (×2)."]}, "run_times": {"this_calculation": ["The learned potential PET-OMAD, relaxation, and finite-displacement phonons in a supercell (256 atoms, 96 displacements): 50 s on 4 vCPUs (AMD EPYC).", "phonopy, phonon spectrum and thermal properties from given force constants (16 atoms): 2 s on 4 vCPUs (AMD EPYC).", "phonopy, phonon dispersion from given force constants (16 atoms): 2 s on 4 vCPUs (AMD EPYC).", "Together these used 3.6 vCPU-minutes."]}}